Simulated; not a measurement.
{"guest": "Ag", "face": "Ti(0001)", "about": "Ag in place of Ti, from the face inwards. That bears on whether it gathers at the face of a growing film of Ti, or is buried in it.", "method": "Plane-wave PAW DFT in VASP 6.6.1, with its usual datasets at 450 eV. rev-vdW-DF2 made the structures, from the proposals of the learned potential PET-MAD. RPBE, BEEF-vdW and r²SCAN+rVV10 are single points on those, with all lengths scaled to each one's own lattice. The face is an ideal one, in a small cell with no other defect, and energies are electronic unless they say otherwise. The slab is Ti42, 11.5 Å thick with its lowest 14 atoms held, in a cell of 0.51 nm² by 25 Å. Its k-mesh is 3×3 for structures and 5×5 for energies, which are extrapolated from a Gaussian smearing of 0.2 eV, and have a dipole correction. The slab's runs have no spin, and each state was tested for a magnet from one start in rev-vdW-DF2. Against rev-vdW-DF2's, lengths are +1.8% in RPBE, +0.7% in BEEF-vdW, +0.6% in r²SCAN+rVV10. The guest is counted from solid Ag, and the atom that it replaces from solid Ti.", "search": "One Ti atom was replaced in each of 3 of its planes. At each site, PET-MAD relaxed 32 starts up to 1.5 Å off the site, and DFT the lowest one or two that stayed within 2.4 Å of it and left the other atoms on theirs. Any structure in which whole planes of the film had slid was set aside, even if lower, since these values are for the unfaulted film. The guest may be lower between the atoms, on top of the face, or where a neighbour has filled the site, none of which is sought here, and nor is any barrier.", "known_errors": ["Our check against measurements, mostly quoted ones, had only lone atoms in pure metals, with no halogen and only two on a lattice site. It added the interstitials' zero-point energies. For the deepest H's energy against the enthalpy of solution in the bulk, in 14 cases (H), rev-vdW-DF2 was off by a mean 0.11 eV (24% of their mean size), and by 21% in the changes between them, which met our mark. The first figure is 42% in RPBE, 52% in BEEF-vdW and 23% in r²SCAN+rVV10. For the face's state against the deepest, beside the enthalpy of segregation, in 15 cases (C, S, Si and H), rev-vdW-DF2 was off by a mean 0.29 eV (23% of their mean size), and by 56% in the changes between them, which missed our mark. The first figure is 25% in RPBE, 25% in BEEF-vdW and 30% in r²SCAN+rVV10. Those on a lattice site were off by 0.70 eV (50%) and 0.75 eV (79%), against measurements that we had marked beforehand as weak.", "In random samples, the differences between a case's states and tops moved by a mean 0.01 eV (1% of their mean size) and at most 0.10 eV, in 174 cases, with two more k-points each way in rev-vdW-DF2. Lone atoms' formation energies then moved by a mean 0.01 eV (1% of their mean size) and at most 0.14 eV, in 171 cases. The Bader charges' grid wasn't tested.", "Our DFT code, a second code with its own datasets, differed on the energies between states and tops by a mean 0.02 eV (1% of their mean size) and at most 0.14 eV, in 122 cases, and in r²SCAN+rVV10 by a mean 0.02 eV (1% of their mean size) and at most 0.15 eV, in 122 cases. It didn't repeat the formation energies.", "On lattice sites, a larger slab moved those differences in rev-vdW-DF2 by a mean 0.11 eV (13% of their mean size) and at most 0.53 eV, in 18 cases, and the formation energies by a mean 0.09 eV (5% of their mean size) and at most 0.59 eV, in 20 cases.", "Between the atoms, a larger slab moved those differences in rev-vdW-DF2 by a mean 0.08 eV (4% of their mean size) and at most 0.37 eV, in 9 cases, and the formation energies by a mean 0.05 eV (4% of their mean size) and at most 0.20 eV, in 9 cases.", "With three times the starts, on the same potential, 1 of 119 states and 1 of 15 tops were new or over 0.05 eV lower."], "sites": [{"site_under_the_outermost_atoms_Å": 0.0, "the_guest_lies": "in the site", "formation_energy_eV": {"rev-vdW-DF2": -0.58, "RPBE": -0.61, "BEEF-vdW": -0.57, "r²SCAN+rVV10": -0.57, "range": "0.04 eV, 7% of their mean size", "signs": "agree"}, "energy_over_that_at_4.5_Å_eV": {"rev-vdW-DF2": -0.69, "RPBE": -0.83, "BEEF-vdW": -0.9, "r²SCAN+rVV10": -0.83, "range": "0.21 eV, 26% of their mean size", "signs": "agree"}, "in_rev-vdW-DF2": {"move_off_the_site_Å": 0.19, "height_over_the_clean_face's_outermost_atoms_Å": 0.19, "nearest_neighbours_Å": {"Ti": [2.89, 2.89, 2.89, 2.97, 2.97, 2.97, 2.99, 2.99, 2.99]}, "bader_charge_e": -1.18, "largest_move_of_a_film_atom_Å": 0.13, "it_and_its_neighbours_Å": "Ag 0.00 0.00 0.19; Ti -0.56 1.61 -2.14; Ti 1.67 -0.33 -2.14; Ti -1.12 -1.29 -2.14; Ti 2.79 1.00 0.00; Ti -0.53 -2.92 0.00; Ti -2.26 1.92 0.00; Ti 2.22 -1.98 -0.03; Ti 0.61 2.92 -0.03; Ti -2.83 -0.93 -0.03"}}, {"site_under_the_outermost_atoms_Å": 2.2, "the_guest_lies": "in the site", "formation_energy_eV": {"rev-vdW-DF2": 0.47, "RPBE": 0.59, "BEEF-vdW": 0.69, "r²SCAN+rVV10": 0.61, "range": "0.22 eV, 37% of their mean size", "signs": "agree"}, "energy_over_that_at_4.5_Å_eV": {"rev-vdW-DF2": 0.36, "RPBE": 0.36, "BEEF-vdW": 0.36, "r²SCAN+rVV10": 0.34, "range": "0.02 eV, 6% of their mean size", "signs": "agree"}, "in_rev-vdW-DF2": {"move_off_the_site_Å": 0.15, "height_over_the_clean_face's_outermost_atoms_Å": -2.31, "nearest_neighbours_Å": {"Ti": [2.81, 2.82, 2.82, 2.82, 2.82, 2.82, 2.92, 2.92, 2.92, 2.93, 2.94, 2.94]}, "bader_charge_e": -1.47, "largest_move_of_a_film_atom_Å": 0.1, "it_and_its_neighbours_Å": "Ag 0.00 0.00 -2.31; Ti 1.11 1.29 -4.55; Ti 0.56 -1.61 -4.55; Ti 1.09 1.21 -0.02; Ti -1.59 0.33 -0.02; Ti 0.51 -1.55 -0.02; Ti -1.68 0.32 -4.55; Ti 2.78 0.88 -2.16; Ti -2.16 1.96 -2.16; Ti -0.63 -2.85 -2.16; Ti 0.53 2.88 -2.11; Ti 2.23 -1.90 -2.12; Ti -2.76 -0.98 -2.12"}}, {"site_under_the_outermost_atoms_Å": 4.5, "the_guest_lies": "in the site", "formation_energy_eV": {"rev-vdW-DF2": 0.11, "RPBE": 0.23, "BEEF-vdW": 0.33, "r²SCAN+rVV10": 0.27, "range": "0.22 eV, 94% of their mean size", "signs": "agree"}, "in_rev-vdW-DF2": {"move_off_the_site_Å": 0.05, "height_over_the_clean_face's_outermost_atoms_Å": -4.48, "nearest_neighbours_Å": {"Ti": [2.87, 2.88, 2.88, 2.88, 2.89, 2.89, 2.92, 2.93, 2.93, 2.96, 2.96, 2.96]}, "bader_charge_e": -1.51, "largest_move_of_a_film_atom_Å": 0.08, "it_and_its_neighbours_Å": "Ag 0.00 0.00 -4.48; Ti -1.12 -1.28 -2.16; Ti -0.55 1.61 -2.16; Ti 1.67 -0.33 -2.16; Ti -1.11 -1.25 -6.82; Ti 1.64 -0.33 -6.82; Ti -0.53 1.59 -6.82; Ti -0.50 -2.88 -4.52; Ti 2.75 1.01 -4.52; Ti -2.24 1.88 -4.52; Ti -2.82 -0.90 -4.53; Ti 2.19 -1.98 -4.53; Ti 0.62 2.89 -4.53"}}], "doubts": ["Some of these results are doubtful; see the notes after them."], "notes_on_the_results": {"doubts": ["The clean slab is 0.02 eV lower with spin in rev-vdW-DF2, with a moment of 5.1 μB. Every method's energy includes that gain, and the structure wasn't relaxed with it.", "The state at 2.2 Å is 0.02 eV lower with spin in rev-vdW-DF2, with a moment of 7.0 μB. Every method's energy includes that gain, and the structure wasn't relaxed with it."]}, "run_times": ["rev-vdW-DF2 single points on a crystal at several volumes in VASP, 2 runs (1 to 2 atoms): 347 to 539 s each on 16 vCPUs (AMD EPYC).", "RPBE single points on a crystal at several volumes in VASP, 2 runs (1 to 2 atoms): 27 to 63 s each on 16 vCPUs (AMD EPYC).", "BEEF-vdW single points on a crystal at several volumes in VASP, 2 runs (1 to 2 atoms): 414 to 542 s each on 16 vCPUs (AMD EPYC).", "r²SCAN+rVV10 single points on a crystal at several volumes in VASP, 2 runs (1 to 2 atoms): 118 to 160 s each on 16 vCPUs (AMD EPYC).", "a search with the learned potential PET-MAD, 4 runs (42 atoms): 25 to 41 s each on 16 vCPUs (AMD EPYC).", "rev-vdW-DF2 relaxation of a slab in VASP, with the learned potential PET-MAD choosing the steps, 5 runs (42 atoms): 1,332 to 2,802 s each on 16 vCPUs (AMD EPYC).", "rev-vdW-DF2 single point on a slab in VASP, with Bader's charges by critic2, 4 runs (42 atoms): 875 to 3,262 s each on 16 vCPUs (AMD EPYC, Intel Xeon).", "RPBE, BEEF-vdW and r²SCAN+rVV10 single points on a slab in VASP, 4 runs (42 atoms): 5,362 to 7,223 s each on 16 vCPUs (AMD EPYC, Intel Xeon).", "rev-vdW-DF2 test for spin in VASP, 4 runs (42 atoms): 6,891 to 11,291 s each on 16 vCPUs (AMD EPYC)."]}